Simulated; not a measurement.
{"property": "capture of carriers at a defect's level", "host": "α-Al₂O₃", "formula": "Al2O3", "space_group": "R-3c", "defect": "C on a site of O", "symbol": "C_O", "level": "(+5/+4)", "method": "Every value is calculated by DFT, and not measured, in our plane-wave PAW DFT code. Each is under its method's name: the screened hybrid HSE06; DD-r²SCAN, which is r²SCAN with a share of 1/ε∞ = 0.322 of unscreened exact exchange; the middle-range hybrid HISS; or plain r²SCAN, whose gap is too narrow. The cell has 190 sites, on r²SCAN's lattice, with one mean-value k-point and smooth cutoffs centred on 510 eV (HSE06 and HISS) and 540 eV (DD-r²SCAN and r²SCAN). Each charge's start came from a search of many sites, shapes and spins in r²SCAN and HSE06, on an earlier build. HSE06 relaxed those starts. To find two states that a downhill path joins, one charge's structure is then given the other charge and relaxed. Each method relaxed both states at those spins, and followed each along the line through the minima, with closed shells kept unpolarised. Lower electronic states were searched for at both minima's structures, and not at the other points. The points take a looser SCF tolerance than the default, which moved a test's energy by under 0.2 meV. Where the carrier leaves its orbital on the defect, the difference of the two curves is extended as a straight line. Levels have Kumagai and Oba's correction (Phys. Rev. B 89, 195205), and count from that method's own band edges. The ions beyond the cell are added, as a second vibration that a point charge displaces, to the relaxation energies, Huang–Rhys factors, light, barriers and cross-sections. Cross-sections follow Alkauskas, Yan and Van de Walle (Phys. Rev. B 90, 075202), on each method's anharmonic curves. All take HSE06's electron–phonon coupling with the bands within 26 meV of the edge, uncorrected for the cell's charge, and a point charge's Sommerfeld factor at HSE06's harmonic mean mass. That analysis is by our own code. There is no spin–orbit coupling, dispersion term, vibrational entropy or narrowing of the gap by vibrations.", "lab_check": {"result": "This kind missed most of the marks that were set before it was compared with measurements. Only its levels passed. The figures are HSE06's, mostly for Si, Ge and GaN, and no gate oxide or silicon nitride was checked.", "levels": "Passed in HSE06 and DD-r²SCAN, and missed in the other two. 55 of 57 were found, and missed by 0.13 eV on average (10% of the gap), and by up to 0.67. DD-r²SCAN's missed by 0.13, HISS's by 0.18 and r²SCAN's by 0.28. Differences within a host missed by 0.14 eV, which is 90% of their mean size, though those over 0.2 eV had the right sign in 93% of pairs. The only three in oxides (Ga₂O₃ and ZnO) were all about 0.4 eV too shallow (34 to 71% of their depth). HSE06's gaps of GaN and AlN are 8% too narrow, and the other hybrids' 5 to 16% too wide. Oxides' gaps may be further off.", "relaxation_energies": "Missed. 20 were too large by 0.17 eV on average (53% of the measured mean), as an offset and not a factor, and the other hybrids' were larger still. In GaN about 0.07 eV of that comes from how the measured ones are defined. Changes within a host were good to 28%, and those over 0.1 eV had the right sign in 96% of pairs. Ten phonon energies were 37% too low, largely as they leave out the ions beyond the cell.", "light": "Missed. All 16 energies were too low, by 0.45 eV on average (17%; DD-r²SCAN's missed by 12% and HISS's by 11%) and by up to 1.3 in ZnO, though changes over 0.2 eV within a host all had the right sign. Ten widths in GaN were within 11% on average, but their order was unreliable.", "cross_sections": "Missed badly. 30 of 44 got a value. The 16 that release under three times their relaxation energy were off by a median factor of 10, and by up to 10⁵. The other 14 were off by a median factor of about 6,000, and by up to 10¹⁰ or more, nearly all too low, as were all 7 at attractive centres.", "barriers": "Missed. The cross-sections' own had a value for only 11, which missed by 0.02 eV on average, or as much as their size. Of the 16 classical barriers on the curves, 8 were under 0.1 eV, and the rest were 0.12 to 2.3 eV. So a high barrier or a small cross-section here doesn't show that the real capture is slow."}, "known_error": "A random sample, of 69 levels of 25 defects, was repeated in HSE06 in a cell about twice as large, at one k-point. In gaps over 2 eV the levels moved by 0.3% of the gap on average, the relaxation energies by 1.5% of their mean and the barriers by 5% of theirs. In narrower gaps those were 1.3%, 7% and 27%, the last mostly in a few cases. Cross-sections typically moved under twofold, but at worst by over 10⁵ (in Ge). By the later, fuller set of those repeats, about one in nine distances between the minima, and one in seven Huang–Rhys factors, moved by 10% or more. Searching 26 crossings in all coordinates changed their barriers by about 20% of their mean, and lowered 5 by over 0.1 eV. In a small cell, VASP's HSE06 repeated 172 sums of the two relaxation energies to 0.3% of their mean in the wider gaps, and to 0.5% in the narrower. In one more it ended in another electronic state, and was 55% higher. A barrier that rests on an extended curve is rough. Searching 61 defects again, with three times the random moves, found a lower state at 7 of their 183 stable charges (4%).", "definitions": "Q is the mass-weighted distance along the straight line from the higher charge's minimum (x = 0) to the lower's (x = 1). A charge's relaxation energy is its energy at the other's structure above its own minimum. Its phonon energy is from the cell's curvature along Q about that minimum, and its Huang–Rhys factor counts the phonons in its relaxation. A barrier on the curves is the least classical energy at which the two states meet, with the carrier at its band's edge. Tunnelling or a crossing off the line can make a real activation energy far lower, and a repulsive centre's field adds to it. Marcus's is (released − λ)²/4λ, for the mean relaxation energy λ, where the two are within twofold. A capture is inverted if it releases more than the final charge's relaxation energy. Light's energies are vertical ones, between the level and that band's edge. They're given where they lie in the gap and both charges keep the carrier on the defect, and don't show that it glows. A width is at half height, for a Gaussian. It takes one vibration along the line for all those in the cell, and so is narrower than they would give wherever soft and stiff ones both take part. A cross-section is for direct capture by many phonons alone, into one final structure, and is the coefficient over √(3kT/m), with the density-of-states mass. It leaves out capture through excited or hydrogen-like states, other vibrations, Auger capture and light, so a real one can be far larger. The carrier is taken to be in its band, though many oxides trap holes by themselves. A host's atom between the sites, with an empty site beside it, has sometimes just swung aside by about 1 Å, with its bonds whole. A small v is a vacancy.", "notes_with_values_in_HSE06_unless_they_name_another_method": ["Some of these results are doubtful; see the notes after them."], "band_gap_eV": {"HSE06": 8.11, "DD-r²SCAN": 10.15, "HISS": 9.45, "r²SCAN": 7.15}, "level_above_valence_band_eV": {"HSE06": 0.63, "DD-r²SCAN": 1.76, "HISS": 1.29, "r²SCAN": -0.17}, "distance_between_the_minima_u½Å": {"HSE06": 2.34, "DD-r²SCAN": 2.49, "HISS": 2.52, "r²SCAN": 2.23}, "longest_move_of_an_atom_Å": {"HSE06": 0.26, "DD-r²SCAN": 0.29, "HISS": 0.29, "r²SCAN": 0.25}, "part_of_each_relaxation_energy_from_ions_beyond_the_cell_eV": 0.39, "states": [{"charge": 5, "net_spin_μB": 1, "structure_in_HSE06": "One C lies between the sites, with 3 O at 1.36 to 1.37 Å. A 4-fold site of O is empty, 2.22 Å from the C. Of the host's other atoms, these have drawn apart: Al–O from 1.97 to 2.66 Å.", "relaxation_is_a_rough_one_from_an_extended_curve_in": "r²SCAN", "relaxation_energy_eV": {"HSE06": 1.95, "DD-r²SCAN": 2.26, "HISS": 2.27, "r²SCAN": 1.73}, "phonon_energy_meV": {"HSE06": 49, "DD-r²SCAN": 49, "HISS": 49, "r²SCAN": 50}, "Huang_Rhys_factor": {"HSE06": 36.0, "DD-r²SCAN": 42.0, "HISS": 42.0, "r²SCAN": 31.0}}, {"charge": 4, "net_spin_μB": 0, "structure_in_HSE06": "One C lies between the sites, with 3 O at 1.42 to 1.45 Å and 1 Al at 2.02 Å. A 4-fold site of O is empty, 2.04 Å from the C. Of the host's other atoms, these have drawn apart: Al–O from 1.97 to 2.74 Å.", "relaxation_energy_eV": {"HSE06": 2.33, "DD-r²SCAN": 2.58, "HISS": 2.61, "r²SCAN": 2.25}, "phonon_energy_meV": {"HSE06": 62, "DD-r²SCAN": 62, "HISS": 62, "r²SCAN": 63}, "Huang_Rhys_factor": {"HSE06": 35.0, "DD-r²SCAN": 39.0, "HISS": 39.0, "r²SCAN": 33.0}}], "electron_capture": {"reaction": "C_O(+5) + e⁻ → C_O(+4)", "centre": "attractive", "energy_released_eV": {"HSE06": 7.48, "DD-r²SCAN": 8.39, "HISS": 8.16, "r²SCAN": 7.32}, "barrier_on_the_curves_eV": {"HSE06": "over 2.5", "DD-r²SCAN": "over 2.5", "HISS": "over 2.5", "r²SCAN": "over 2.5"}, "Marcus's_barrier_eV": {"HSE06": "over 2.5", "DD-r²SCAN": "over 2.5", "HISS": "over 2.5", "r²SCAN": "over 2.5"}, "emitted_light_eV": {"HSE06": 5.15, "DD-r²SCAN": 5.81, "HISS": 5.55, "r²SCAN": 5.07}, "its_width_at_0_K_eV": {"HSE06": 0.85, "DD-r²SCAN": 0.88, "HISS": 0.88, "r²SCAN": 0.85}, "doubts_on_the_cross_section": "In HSE06 the capture releases over three times its relaxation energy, where one vibration gives far too little, and other routes usually take over. An attractive centre often captures much faster through its hydrogen-like states.", "direct_multiphonon_cross_section_at_300_K_cm²": {"HSE06": "under 1e-24", "DD-r²SCAN": "under 1e-24", "HISS": "under 1e-24", "r²SCAN": "under 1e-24"}, "in_HSE06": {"coupling_eV_per_u½Å": 0.16, "coupling_taken_at": "C_O(+4)", "Sommerfeld_factor_at_300_K": 50.0}}, "hole_capture": {"reaction": "C_O(+4) + h⁺ → C_O(+5)", "centre": "repulsive", "energy_released_eV": {"HSE06": 0.63, "DD-r²SCAN": 1.76, "HISS": 1.29, "r²SCAN": -0.17}, "barrier_on_the_curves_eV": {"DD-r²SCAN": 0.04}, "Marcus's_barrier_eV": {"HSE06": 0.27, "DD-r²SCAN": 0.04, "HISS": 0.14, "r²SCAN": 0.59}, "absorbed_light_that_frees_the_carrier_eV": {"HSE06": 2.96, "DD-r²SCAN": 4.34, "HISS": 3.9, "r²SCAN": 2.08}, "doubts_on_the_cross_section": "A point charge overstates the repulsion of so heavy or weakly screened a carrier.", "direct_multiphonon_cross_section_at_300_K_cm²": {"HSE06": "under 1e-24", "DD-r²SCAN": "under 1e-24", "HISS": "under 1e-24", "r²SCAN": "under 1e-24"}, "in_HSE06": {"coupling_eV_per_u½Å": 0.016, "coupling_taken_at": "C_O(+5)", "Sommerfeld_factor_at_300_K": 6.4e-10}}, "agreement_between_methods": {"the_level_lies": {"in the gap's lower half": "HSE06, DD-r²SCAN and HISS", "outside the gap": "r²SCAN"}, "the_lower_barrier_on_the_curves_is": {"the hole's": "HSE06, DD-r²SCAN, HISS and r²SCAN"}, "the_electron's_capture_is": {"inverted": "HSE06, DD-r²SCAN, HISS and r²SCAN"}, "the_hole's_capture_is": {"not inverted": "HSE06, DD-r²SCAN, HISS and r²SCAN"}, "range_of_λ_among_the_hybrids_as_percent_of_its_mean": 13}, "atoms_in_HSE06": {"orbital_that_takes_the_carrier": "By Löwdin's projections at x = 0.5 and one k-point, which can make like atoms differ, it has 41% on C1 (mostly p), 11% on O1 (mostly p), 10% on O4 (mostly p), 8% on O3 (mostly p) and 8% on Al2 (mostly p), and 1% on the half of the atoms that is furthest from the defect.", "bonds_and_near_distances_that_change_most_Å_from_+5_to_+4": ["Al2–C1 2.348 → 2.021", "Al2–O1 1.989 → 2.215", "Al7–O1 2.212 → 1.986", "Al8–O1 2.432 → 2.252", "O2–C1 1.357 → 1.454", "Al6–O1 1.931 → 1.841"], "columns": "atom | place at x = 0, in Å from the defect's middle | move to x = 1, in Å | moments at x = 0 and 1, in μB | Bader charges likewise", "nearest_atoms": ["C1 | -0.67 0.69 -0.56 | 0.04 -0.06 0.25 | 0.46 0.00 | 1.62 0.87", "O1 | -1.58 0.70 0.45 | -0.26 0.05 -0.02 | 0.12 0.00 | -1.46 -1.46", "O2 | -0.77 1.80 -1.32 | 0.06 -0.02 0.13 | 0.07 0.00 | -1.45 -1.43", "O3 | -0.73 -0.42 -1.35 | -0.04 -0.01 0.08 | 0.11 0.00 | -1.46 -1.47", "Al1 | -0.04 -2.16 -0.80 | -0.02 0.03 0.00 | 0.01 0.00 | 2.58 2.58", "Al2 | -0.04 1.01 1.68 | 0.10 -0.04 -0.12 | 0.05 0.00 | 2.56 2.54", "Al3 | 2.58 -0.56 -0.45 | -0.01 0.01 0.01 | 0.01 0.00 | 2.57 2.56", "Al4 | -0.13 -2.08 2.05 | -0.01 0.01 -0.01 | 0.00 0.00 | 2.57 2.57", "Al5 | 0.13 0.79 -2.70 | -0.04 -0.01 0.10 | 0.01 0.00 | 2.59 2.59", "O4 | 0.84 2.19 0.62 | 0.10 0.12 0.03 | 0.07 0.00 | -1.69 -1.72", "Al6 | -2.62 -0.76 -0.26 | -0.01 0.01 -0.02 | 0.01 0.00 | 2.58 2.59", "Al7 | -2.64 2.22 -0.75 | 0.03 -0.07 0.01 | 0.01 0.00 | 2.58 2.59", "Al8 | -2.55 2.29 2.01 | 0.04 -0.04 -0.04 | 0.00 0.00 | 2.58 2.59"]}, "curves_in_HSE06": {"columns": "x | Q in u½Å | the cell's energy in eV above its own minimum, of C_O(+5) | of C_O(+4). Brackets mark a point that the curve leaves out, as one charge's electrons are changing their state there or before it, and a dash one that wasn't obtained.", "points": ["-1.27 | -2.96 | 2.613 | 7.656", "-0.94 | -2.20 | 1.411 | 5.876", "-0.62 | -1.45 | 0.604 | 4.357", "-0.30 | -0.70 | 0.139 | 3.020", "0.00 | 0.00 | 0.000 | 1.939", "0.25 | 0.59 | 0.099 | 1.168", "0.50 | 1.17 | 0.396 | 0.555", "0.75 | 1.76 | 0.893 | 0.148", "1.00 | 2.34 | 1.560 | 0.000", "1.25 | 2.92 | (2.181) | 0.160", "1.47 | 3.45 | – | 0.615", "1.70 | 3.99 | – | 1.412", "1.94 | 4.54 | – | 2.611"]}, "host_crystal": {"primitive_cell_Å": ["-4.7596 0.0000 0.0000", "2.3798 -4.1219 0.0000", "-2.3798 1.3740 4.3321"], "supercell_matrix": [[-2, -3, -1], [0, 2, -1], [3, 0, -1]], "nearest_image_Å": 12.7, "means_over_directions_in_r²SCAN": {"optical_permittivity": 3.1, "static_permittivity": 10.1, "mean_longitudinal_optical_phonon_meV": 108}, "masses_of_one_band_and_valley_in_HSE06": {"electron": {"density_of_states": 0.38, "harmonic_mean": 0.38}, "hole": {"density_of_states": 2.1, "harmonic_mean": 0.9}}}, "notes_on_the_results": {"notes_with_values_in_HSE06_unless_they_name_another_method": ["In C_O(+5), C has left its site.", "C_O(+5) is never the lowest charge (a negative U), by at least 0.74 eV: +6 and +4 are equal at 1.16 eV from the valence band's edge.", "The search for starts, in HSE06 or r²SCAN, met a state well under its own lowest C_O(+5), at this charge or another, in which the host had rearranged further or another defect had formed. That state wasn't taken as a start.", "This C_O(+4) lies 0.21 eV above the lowest that was found at that charge, and so is metastable. The level between the two charges' lowest states is at 0.42 eV from the valence band's edge.", "In C_O(+4), C has left its site.", "The search for starts, in HSE06 or r²SCAN, met a state well under its own lowest C_O(+4), at this charge or another, in which the host had rearranged further or another defect had formed. That state wasn't taken as a start.", "In HSE06, DD-r²SCAN, HISS and r²SCAN the charge correction of C_O(+5) is large or fits poorly, so the level is less sure.", "In HSE06, DD-r²SCAN, HISS and r²SCAN the charge correction of C_O(+4) is large or fits poorly, so the level is less sure.", "In r²SCAN the level lies outside the gap, so one of the two charges would give up its carrier to a band."]}, "run_times": ["HSE06 relaxation and search for lower electronic states in our DFT code, 4 runs (190 atoms): 19 to 50 s each on one H100.", "HSE06 in our DFT code: both charges' relaxations, the points of both curves, and the searches for lower electronic states (190 atoms): 139 s on one H100.", "HSE06 relaxation of the perfect supercell, and band edges in the primitive cell, in our DFT code (190 atoms): 22 s on one H200.", "HSE06 electron–phonon couplings with the band edges in our DFT code (190 atoms): 105 s on one H100.", "DD-r²SCAN in our DFT code: both charges' relaxations, the points of both curves, and the searches for lower electronic states (190 atoms): 176 s on one H100.", "DD-r²SCAN relaxation of the perfect supercell, and band edges in the primitive cell, in our DFT code (190 atoms): 14 s on one H200.", "HISS in our DFT code: both charges' relaxations, the points of both curves, and the searches for lower electronic states (190 atoms): 181 s on one H100.", "HISS relaxation of the perfect supercell, and band edges in the primitive cell, in our DFT code (190 atoms): 28 s on one H200.", "r²SCAN in our DFT code: both charges' relaxations, the points of both curves, and the searches for lower electronic states (190 atoms): 965 s on 32 vCPUs (Intel Xeon).", "r²SCAN relaxation of the perfect supercell, and band edges in the primitive cell, in our DFT code (190 atoms): 12 s on 32 vCPUs (AMD EPYC)."]}